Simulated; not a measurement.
{"formula": "Ag2Cu2TiS4", "space_group": "I-42m", "property": "electronic permittivity and Born charges", "method": {"name": "HSE06 perturbation theory, with the ions held, on the structure from r²SCAN", "program": "dft", "known_error": "In our tests of HSE06 on 19 crystals without moments, the electronic permittivity was typically 2% from the measured one, and at worst 35% too low."}, "notes": ["The indices and the reflectance, at normal incidence, hold well below the gap and above the vibrations, and the polarisability is by Clausius and Mossotti's relation. A single permittivity is a mean over directions, and the single index and the reflectance follow from the mean electronic permittivity. The principal indices are listed lowest first, and the birefringence is their spread.", "Tensors have x along a and y in the plane of a and b, and a Born tensor is that of the atom at its site's listed position, with a row for each direction of the field.", "The structure's stability wasn't tested in HSE06.", "The remaining notes are on the crystal's structure and ground state.", "r²SCAN puts Cu's and Ag's filled d levels too high, so such a compound's gap is typically 0.6 to 1.1 eV too narrow, and can close."], "structure": {"cell": {"a": 5.528, "c": 11.691}, "sites": [["Ag", "4e", 0, 0, 0.2545], ["Cu", "4c", 0, 0.5, 0], ["Ti", "2a", 0, 0, 0], ["S", "8i", 0.2453, 0.2453, 0.107]], "relaxed_in": "r²SCAN", "starting_structure": "a calculated one, made by putting other elements into a structure from the Materials Project or the Crystallography Open Database and relaxing it with the learned potential PET-OMat"}, "values": {"electronic_permittivity": 6.42, "refractive_index": 2.53, "principal_refractive_indices": [2.494, 2.553, 2.553], "birefringence": 0.059, "reflectance_below_the_gap": 0.188, "electronic_polarisability_Å3_per_formula_unit": 27.5, "electronic_permittivity_tensor": [[6.52, 0, 0], [0, 6.52, 0], [0, 0, 6.22]], "born_charges_e": [{"site": "Ag", "mean": 1.02, "tensor": [[1.02, -0.22, 0], [-0.22, 1.02, 0], [0, 0, 1.03]]}, {"site": "Cu", "mean": 0.37, "tensor": [[0.6, 0, 0], [0, 0.08, 0], [0, 0, 0.43]]}, {"site": "Ti", "mean": 2.69, "tensor": [[2.9, 0, 0], [0, 2.9, 0], [0, 0, 2.28]]}, {"site": "S", "mean": -1.37, "tensor": [[-1.4, -0.75, -0.72], [-0.75, -1.4, -0.72], [-0.58, -0.58, -1.3]]}]}, "ground_state": {"method": "r²SCAN", "program": "dft", "energy_above_hull_meV_per_atom": 0, "magnetic_order": "none"}, "run_times": {"this_property": ["HSE06 single point (9 atoms, 32 k-points): 16 s on 16 vCPUs (AMD EPYC).", "HSE06 DFPT permittivity and Born charges with their ground state (9 atoms, 32 k-points, further k-points of its own for the field's response): 60 s on 16 vCPUs (AMD EPYC).", "Together these used 20 vCPU-minutes."]}}